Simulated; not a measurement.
{"formula": "PtSi", "space_group": "Pnma", "property": "relaxed structure and ground state", "method": {"name": "BLYP", "program": "dft", "in_general": "The crystal is relaxed with density functional theory in a plane-wave PAW code, using BLYP, a GGA functional, with spin. DFT starts from a learned potential's guess (PET-MAD or PET-OMat) where that lies near the starting structure, and from the starting structure too where the guess goes far. A few collinear magnetic orders are tried wherever a moment survives, and the relaxation keeps the starting symmetry unless such an order lowers it. All this is at 0 K, for perfectly ordered crystals, without zero-point energy, spin–orbit coupling, a Hubbard U or long-range dispersion forces."}, "structure": {"cell": {"a": 5.874, "b": 3.696, "c": 6.073}, "sites": [["Pt", "4c", 0.0229, 0.25, 0.1981], ["Si", "4c", 0.3193, 0.25, 0.9177]], "relaxed_in": "BLYP", "starting_structure": "a measured one from the Crystallography Open Database", "before_relaxation": {"space_group": "Pnma", "cell": {"a": 5.577, "b": 3.587, "c": 5.916}, "sites": [["Pt", "4c", 0.0044, 0.25, 0.1922], ["Si", "4c", 0.323, 0.25, 0.917]]}}, "values": {"volume_Å3_per_atom": 16.48, "density_g_per_cm3": 11.24, "formation_energy_eV_per_atom": -0.524, "band_gap_eV": 0.0, "magnetic_order": "none"}, "measured": ["Measured at an unlisted temperature: a = 5.577 Å, b = 3.587 Å and c = 5.916 Å (Graeber et al., Acta Crystallographica B 29, 1991, 1973; COD 2106969). The relaxed volume is 11.4% larger. In the measured cell, the relaxed fractional coordinates put every atom within 0.11 Å of its measured place."], "notes_on_the_results": {"notes": ["Relaxed PtSi: space group Pnma, 8 atoms in the primitive cell, 16.48 Å³ per atom, 11.24 g/cm³", "Neighbours: Pt has 6 Si at 2.44 to 2.82 Å and 4 Pt (2 at 3.00 and 2 at 3.05 Å). Si has 6 Pt at 2.44 to 2.82 Å. The shortest Si–Si distance is 2.99 Å.", "Formation energy: −0.524 eV per atom, from fcc Pt (space group Fm-3m) and Si (space group Fd-3m).", "Magnetism: no moments. No lower state came from starting with parallel spins.", "Band gap (BLYP): none, so it is a metal. Its electrons could fill whole bands, but these overlap the next by at least 1.50 eV. The density of states at the Fermi level, averaged over about 0.1 eV, is 0.28 per eV per atom."]}, "run_times": {"this_calculation": ["BLYP single point, 5 runs (8 atoms): from 5 s (72 k-points, spin-polarised) to 11 s (648 k-points) on 4 vCPUs (Intel Xeon), summing to 39 s.", "BLYP relaxation (8 atoms, 320 k-points, 8 steps): 18 s on 4 vCPUs (Intel Xeon).", "BLYP relaxation (8 atoms, 648 k-points, 5 steps): 18 s on 16 vCPUs (Intel Xeon).", "BLYP single point with band energies (8 atoms, 320 k-points, bands at 271 k-points): 16 s on 4 vCPUs (Intel Xeon).", "Together these used 9.7 vCPU-minutes."]}}